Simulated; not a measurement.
{"material": "amorphous SiO₂/largely crystalline HfO₂ with an oxide layer of 75% P and 25% Ti", "family": "dipole layers between amorphous silica and largely crystalline hafnia", "design": {"dopant": "P", "codopant": "Ti", "share": 25}, "added_cations_1e14_per_cm2": {"P": 5.44, "Ti": 1.81}, "method": "Learned potentials made this structure. NEP89 quenched the two films, and PET-MAD relaxed them, and then, with every mass set to 25 u, melted the middle of the stack at 5000 K, held it at 3200 K for 4.5 ps, cooled it to 1400 K in 9 ps and then to 100 K, and relaxed it. r²SCAN at 500 eV (PAW, Γ point, dipole correction) then relaxed it for up to 12 steps, towards 0.12 eV/Å. Atoms tagged 0 stayed where the potentials put them, and those tagged 2 moved as one body. The undoped stacks' and crystalline oxides' values were calculated beforehand in the DFT code, with the same PAW files. A threshold shift is the vacuum step of a blank, which is the same stack with a layer of HfO₂, less this stack's. Each film's order is measured by the strongest Bragg peak of its outermost 12 cations, which is 1 in a perfect crystal. With only that many atoms, even a glass has a sizeable peak by chance. They are mostly atoms that are held during the melt, so either film can be less ordered nearer the layer. A cell counts only if a chain of bonds to oxygen joins the silica to the hafnia. By our own rule, a bond is within 1.25 times the sum of two covalent radii, or 3.1 Å for Ag, Cd, Hg, Tl, Pb, Bi and Po. This test wasn't applied to the blank's cells, or to those of the check against measurements. In trials with P alone, no chain of bonds joined the silica to the hafnia in 3 of 16 cells. The shift of such a cell is that of two separate faces with the oxide between them, and not of a bonded gate stack.", "check_against_measurements": "This method missed its check: for six elements, differences between mean shifts were 0.32 V off, where 0.25 was allowed and predicting no change gives 0.44. That supports a large change's direction, and not its size. The other quantities are unchecked. No measured shift was compared for P. Measured with Ti alone, in other stacks: about +0.25 V for 1 nm of its oxide (Maeng et al., Applied Physics Letters 96, 082905, 2010).", "limits": "There is no silicon channel, gate metal or fixed charge, and the layer was put at the interface by hand. The potentials have no explicit long-range electrostatics. PET-MAD's energies favour large dipoles more than r²SCAN's do, so it probably exaggerates differences between layers. The slab's free faces can set its gap. The melt's height is fixed by an assumed volume for each oxide, which the added thickness mostly repeats.", "zero_of_the_shifts": "The blank only adds HfO₂ to HfO₂, which should shift nothing, yet its vacuum step lies 0.26 ± 0.05 V from that of the stack with no layer, for an unknown cause. So the zero of these shifts is unsure by about that much, and those from the blank were mostly more negative than the measured ones.", "threshold_shift_of_all_cells_V": {"mean": -0.419, "standard_error": 0.09, "cells": 112, "mean_from_the_stack_with_no_layer": -0.178}, "r2SCAN": {"vacuum_step_hafnia_less_silica_eV": -1.004, "slab_gap_eV": 3.037, "highest_filled_state_shares": {"O": 0.95, "Si": 0.0, "Hf": 0.04, "P": 0.0, "Ti": 0.0}, "lowest_empty_state_shares": {"O": 0.19, "Si": 0.01, "Hf": 0.0, "P": 0.01, "Ti": 0.79}, "threshold_shift_V": -0.604, "largest_force_left_eV_per_angstrom": 0.083, "dopants": {"P": {"effective_coordination_number": 3.93, "oxygen_bond_angstrom": 1.534, "share_of_its_oxygens_on_Si": 0.25, "share_of_its_oxygens_on_Hf": 0.54}, "Ti": {"effective_coordination_number": 3.97, "oxygen_bond_angstrom": 1.835, "share_of_its_oxygens_on_Si": 0.29, "share_of_its_oxygens_on_Hf": 0.14}}, "strongest_Bragg_peak_of_the_outermost": {"Hf": 1.0, "Si": 0.58}, "fewest_bonds_to_cut_to_part_the_films": 4, "Si_O_Si_bridges": 44, "oxygens_on_one_Si": 8, "O_O_bonds": 0}, "structure_from_the_learned_potentials": {"cell_angstrom": [10.5, 10.5, 30.0], "elements": "O O O Si O Si O Si O O O Si Si O Si O Si O O Si O O O Si Si O O O Si Si O Si O Si O Si O Si O Si O O Si O Si O O O O Si O O O O O O O O O O Si O Si O Si O O O O O Si O Hf Hf O Hf O O O O O O Hf O Hf Hf O Hf O Hf O O O O O Hf Hf Hf O O Hf O Hf O O O O Hf Hf O O O Hf O O O Hf O O Hf O O O Hf O O O O O O Hf O Hf O O O Hf O O Hf O O Hf O O O O O P O O O O O Ti O P P O Ti O O O P O P O P O O O", "tags": "111010011010001111101001000000111001010101100100101101010011110010001110222112122122121111221112111212121121212122121122212221212111212212121221111111111111111111111111111", "positions_angstrom": [[2.474, 5.636, 9.866], [3.423, 1.729, 11.872], [4.729, 0.342, 9.956], [3.048, 6.274, 8.526], [5.465, 5.743, 9.847], [3.704, 4.766, 6.06], [3.866, 1.414, 7.571], [3.478, 0.308, 11.004], [4.74, 9.293, 14.289], [5.513, 8.206, 5.446], [3.874, 2.134, 18.52], [8.765, 9.824, 6.378], [5.03, 0.634, 8.387], [2.208, 0.648, 5.622], [0.034, 8.176, 11.539], [3.468, 9.645, 12.115], [5.658, 7.167, 9.086], [6.672, 8.967, 12.628], [8.31, 1.597, 9.968], [8.962, 6.721, 6.569], [3.717, 6.482, 11.873], [8.94, 5.704, 7.849], [10.147, 10.12, 5.534], [2.222, 5.879, 11.434], [7.987, 1.631, 8.365], [7.657, 6.452, 5.599], [0.04, 3.918, 9.006], [5.44, 9.821, 7.496], [5.764, 9.775, 5.889], [8.961, 4.293, 8.646], [0.892, 8.859, 12.765], [7.211, 7.755, 11.639], [0.336, 1.251, 9.209], [3.611, 1.467, 5.97], [2.461, 5.691, 5.457], [5.775, 4.397, 15.578], [8.666, 0.412, 7.568], [6.968, 2.132, 13.654], [1.766, 6.825, 7.704], [0.912, 10.219, 9.223], [6.324, 6.992, 7.643], [8.224, 4.201, 10.119], [3.133, 3.276, 11.413], [6.371, 1.542, 8.438], [6.106, 6.777, 6.037], [7.638, 2.714, 12.309], [8.414, 3.063, 7.716], [5.112, 5.533, 5.634], [2.297, 10.434, 9.988], [1.471, 6.856, 6.095], [6.596, 8.04, 10.124], [0.126, 9.077, 10.142], [4.819, 0.511, 5.294], [2.155, 4.396, 12.141], [8.879, 8.308, 6.974], [4.613, 4.042, 11.516], [3.632, 4.993, 7.681], [3.628, 3.132, 5.648], [0.847, 6.728, 11.502], [10.184, 2.769, 11.277], [8.571, 2.829, 10.985], [6.404, 6.364, 12.128], [1.202, 9.896, 6.04], [1.726, 8.403, 5.561], [5.073, 5.635, 11.419], [1.096, 9.805, 7.645], [4.09, 7.516, 8.724], [7.354, 10.024, 5.562], [9.147, 0.228, 16.503], [2.22, 2.925, 10.087], [0.624, 2.701, 9.904], [10.402, 6.494, 5.828], [4.134, 9.402, 24.272], [9.39, 9.398, 24.284], [5.28, 0.649, 24.706], [2.934, 9.452, 20.463], [4.253, 3.821, 20.996], [0.354, 2.397, 22.888], [9.673, 8.689, 17.894], [5.606, 5.901, 22.887], [5.276, 4.152, 24.702], [4.0, 7.686, 20.44], [4.13, 5.899, 24.272], [8.136, 2.398, 22.701], [7.833, 8.886, 16.841], [1.471, 0.649, 23.17], [8.882, 4.251, 19.636], [0.265, 7.806, 19.557], [1.538, 9.345, 18.921], [7.631, 5.917, 20.206], [0.357, 9.399, 22.889], [8.132, 5.901, 22.701], [4.306, 9.506, 18.767], [6.608, 2.328, 19.145], [6.914, 4.232, 21.138], [1.466, 7.648, 23.166], [3.163, 2.233, 20.59], [5.716, 0.554, 19.128], [6.742, 7.643, 21.097], [2.84, 0.654, 24.645], [4.671, 7.552, 18.363], [0.033, 7.644, 24.7], [4.428, 5.746, 20.951], [5.276, 7.65, 24.703], [4.37, 0.651, 20.698], [1.201, 1.084, 17.331], [8.094, 0.65, 24.663], [9.986, 3.586, 18.168], [4.131, 2.399, 24.274], [7.317, 9.79, 18.754], [2.879, 5.896, 22.683], [9.584, 5.099, 16.823], [1.468, 4.147, 23.167], [2.885, 9.41, 22.685], [1.49, 3.627, 18.576], [5.611, 9.402, 22.893], [7.948, 2.533, 20.47], [9.872, 9.779, 20.267], [2.837, 4.151, 24.641], [9.388, 2.395, 24.284], [0.351, 5.896, 22.884], [9.08, 7.348, 20.461], [8.091, 7.65, 24.658], [6.722, 4.15, 23.183], [0.033, 4.146, 24.702], [1.805, 0.732, 20.993], [2.884, 2.397, 22.684], [8.438, 7.151, 15.898], [2.837, 7.651, 24.635], [2.146, 10.118, 14.896], [8.031, 9.215, 20.632], [9.537, 1.819, 19.185], [9.386, 5.896, 24.283], [6.13, 8.029, 17.214], [8.09, 4.149, 24.657], [8.14, 9.407, 22.702], [10.377, 0.03, 18.458], [0.038, 0.646, 24.705], [1.505, 7.9, 21.07], [6.726, 0.651, 23.187], [8.99, 2.671, 16.648], [5.61, 2.4, 22.894], [6.721, 7.65, 23.184], [1.565, 4.086, 20.932], [7.163, 5.014, 16.162], [2.934, 7.261, 14.45], [8.873, 7.829, 11.697], [7.146, 9.576, 15.012], [8.307, 5.912, 16.767], [2.348, 5.041, 15.56], [7.108, 0.582, 20.996], [5.088, 3.603, 16.839], [3.532, 6.894, 16.855], [7.97, 6.344, 18.189], [1.785, 1.166, 15.699], [0.547, 5.774, 19.216], [6.112, 9.716, 13.898], [1.686, 4.809, 19.572], [5.693, 5.999, 19.386], [2.65, 8.942, 13.603], [3.002, 5.534, 19.409], [4.786, 5.588, 15.083], [3.403, 2.054, 15.981], [4.456, 2.194, 17.097], [6.108, 0.756, 13.428], [3.294, 6.16, 15.503], [8.185, 1.591, 14.59], [9.245, 1.539, 15.691], [5.492, 1.084, 17.038], [0.098, 1.689, 14.974], [6.146, 3.31, 14.416]]}, "structure_after_r2SCAN": {"cell_angstrom": [10.5, 10.5, 30.0], "elements": "O O O Si O Si O Si O O O Si Si O Si O Si O O Si O O O Si Si O O O Si Si O Si O Si O Si O Si O Si O O Si O Si O O O O Si O O O O O O O O O O Si O Si O Si O O O O O Si O Hf Hf O Hf O O O O O O Hf O Hf Hf O Hf O Hf O O O O O Hf Hf Hf O O Hf O Hf O O O O Hf Hf O O O Hf O O O Hf O O Hf O O O Hf O O O O O O Hf O Hf O O O Hf O O Hf O O Hf O O O O O P O O O O O Ti O P P O Ti O O O P O P O P O O O", "tags": "111010011010001111101001000000111001010101100100101101010011110010001110222112122122121111221112111212121121212122121122212221212111212212121221111111111111111111111111111", "positions_angstrom": [[2.476, 5.626, 9.859], [3.387, 1.727, 11.878], [4.733, 0.365, 9.955], [3.048, 6.274, 8.526], [5.474, 5.714, 9.811], [3.704, 4.766, 6.06], [3.866, 1.414, 7.571], [3.474, 0.324, 10.982], [4.769, 9.22, 14.181], [5.513, 8.206, 5.446], [3.896, 2.129, 18.16], [8.765, 9.824, 6.378], [5.03, 0.634, 8.387], [2.208, 0.648, 5.622], [0.042, 8.177, 11.501], [3.481, 9.628, 12.049], [5.655, 7.149, 9.076], [6.676, 8.975, 12.496], [8.338, 1.589, 9.949], [8.962, 6.721, 6.569], [3.768, 6.475, 11.822], [8.94, 5.704, 7.849], [10.147, 10.12, 5.534], [2.259, 5.886, 11.429], [7.987, 1.631, 8.365], [7.657, 6.452, 5.599], [0.04, 3.918, 9.006], [5.44, 9.821, 7.496], [5.764, 9.775, 5.889], [8.961, 4.293, 8.646], [0.873, 8.91, 12.712], [7.237, 7.729, 11.583], [0.344, 1.262, 9.206], [3.611, 1.467, 5.97], [2.461, 5.691, 5.457], [5.759, 4.457, 15.328], [8.666, 0.412, 7.568], [6.903, 2.116, 13.502], [1.766, 6.825, 7.704], [0.912, 10.232, 9.213], [6.324, 6.992, 7.643], [8.226, 4.216, 10.104], [3.142, 3.281, 11.409], [6.371, 1.542, 8.438], [6.106, 6.777, 6.037], [7.557, 2.738, 12.18], [8.414, 3.063, 7.716], [5.112, 5.533, 5.634], [2.303, 10.448, 9.962], [1.471, 6.856, 6.095], [6.617, 8.016, 10.078], [0.13, 9.079, 10.107], [4.819, 0.511, 5.294], [2.186, 4.408, 12.148], [8.879, 8.308, 6.974], [4.63, 4.021, 11.486], [3.632, 4.993, 7.681], [3.628, 3.132, 5.648], [0.898, 6.755, 11.496], [10.18, 2.778, 11.273], [8.575, 2.837, 10.947], [6.449, 6.334, 12.08], [1.202, 9.896, 6.04], [1.726, 8.403, 5.561], [5.108, 5.61, 11.388], [1.096, 9.805, 7.645], [4.09, 7.516, 8.724], [7.354, 10.024, 5.562], [9.21, 0.3, 16.234], [2.22, 2.936, 10.09], [0.627, 2.708, 9.904], [10.402, 6.494, 5.828], [4.15, 9.514, 23.886], [9.406, 9.509, 23.898], [5.296, 0.761, 24.32], [2.967, 9.559, 20.09], [4.222, 3.935, 20.582], [0.37, 2.509, 22.502], [9.755, 8.761, 17.54], [5.622, 6.013, 22.501], [5.292, 4.264, 24.316], [4.037, 7.802, 20.093], [4.146, 6.01, 23.886], [8.152, 2.509, 22.316], [7.887, 8.908, 16.559], [1.488, 0.761, 22.784], [8.851, 4.362, 19.172], [0.299, 7.874, 19.169], [1.59, 9.429, 18.535], [7.648, 6.018, 19.791], [0.373, 9.511, 22.503], [8.148, 6.012, 22.315], [4.34, 9.625, 18.419], [6.641, 2.428, 18.754], [6.929, 4.349, 20.743], [1.482, 7.76, 22.78], [3.151, 2.33, 20.193], [5.743, 0.653, 18.791], [6.769, 7.753, 20.706], [2.856, 0.766, 24.259], [4.691, 7.667, 18.017], [0.05, 7.755, 24.314], [4.457, 5.852, 20.593], [5.292, 7.761, 24.317], [4.384, 0.776, 20.354], [1.241, 1.264, 17.001], [8.11, 0.761, 24.277], [10.082, 3.702, 17.804], [4.147, 2.51, 23.888], [7.343, 9.864, 18.401], [2.895, 6.007, 22.297], [9.6, 5.197, 16.447], [1.484, 4.259, 22.781], [2.901, 9.522, 22.299], [1.605, 3.69, 18.272], [5.628, 9.514, 22.507], [7.975, 2.65, 20.069], [9.913, 9.847, 19.892], [2.853, 4.262, 24.255], [9.404, 2.506, 23.898], [0.367, 6.008, 22.498], [9.105, 7.435, 20.058], [8.107, 7.762, 24.272], [6.738, 4.262, 22.798], [0.049, 4.258, 24.316], [1.795, 0.841, 20.589], [2.9, 2.509, 22.298], [8.448, 7.22, 15.464], [2.853, 7.763, 24.249], [2.207, 10.099, 14.826], [8.067, 9.306, 20.264], [9.603, 1.948, 18.833], [9.402, 6.007, 23.897], [6.143, 8.101, 16.866], [8.106, 4.26, 24.272], [8.156, 9.519, 22.316], [10.443, 0.126, 18.12], [0.054, 0.758, 24.319], [1.532, 7.994, 20.682], [6.742, 0.762, 22.801], [9.2, 2.771, 16.243], [5.626, 2.511, 22.508], [6.737, 7.762, 22.798], [1.539, 4.226, 20.59], [7.16, 5.1, 15.836], [2.822, 7.2, 14.222], [8.894, 7.802, 11.649], [7.188, 9.673, 14.811], [8.331, 6.01, 16.37], [2.327, 5.003, 15.414], [7.127, 0.688, 20.606], [5.086, 3.699, 16.612], [3.523, 6.925, 16.578], [8.009, 6.528, 17.776], [1.836, 1.242, 15.378], [0.537, 5.805, 18.794], [6.098, 9.719, 13.753], [1.716, 4.915, 19.227], [5.713, 6.106, 19.008], [2.624, 8.928, 13.503], [2.982, 5.715, 19.091], [4.73, 5.598, 14.798], [3.469, 2.136, 15.611], [4.495, 2.256, 16.752], [6.027, 0.754, 13.269], [3.252, 6.132, 15.28], [8.178, 1.593, 14.354], [9.326, 1.562, 15.357], [5.555, 1.175, 16.667], [0.14, 1.598, 14.556], [6.09, 3.306, 14.231]]}, "notes_on_the_results": {"note": "This is one small cell. Its step scatters from cell to cell by 0.6 to 1.2 V, depending on the layer, so only the mean of many is a prediction. A state's shares are as the DFT code divides it among the atoms, and another division would give other shares. In 32 of the 112 cells in the mean, cutting 3 bonds or fewer would part the two films. The other 80 have a mean shift of −0.44 ± 0.11 V."}, "run_times": ["melt and quench of 2 cells with the learned potential PET-MAD, 64 runs (171 atoms): 2,286 to 6,537 s each on 4 vCPUs (AMD EPYC, Intel Xeon).", "r²SCAN relaxation, 127 runs (171 atoms): 95 to 1,172 s each on 16 vCPUs (AMD EPYC, Intel Xeon).", "HSE06 single point, 3 runs (171 atoms): 509 to 821 s each on 16 vCPUs (AMD EPYC, Intel Xeon)."]}